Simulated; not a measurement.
{"formula": "Na3TiF8", "space_group": "Cmcm", "property": "orbital make-up of the electronic states", "method": {"name": "r²SCAN, with Löwdin's projections of the states", "program": "our DFT code", "known_error": "In our tests on 61 crystals, our DFT code and VASP agreed within 0.05 eV on a centre and 1 point on a share nine times in ten, but another choice of orbitals often changes a share by 10 to 60% of itself, and typically moves a centre by 0.1 eV, or by 0.3 for an early metal's d and 0.7 for a metal's p."}, "notes": ["Our DFT code projects the states on free atoms' orbitals, made orthogonal by Löwdin's method, and our own script averages over energy, so counts and shares are approximate.", "A shell's centre is the mean energy of the middle 80% of its filled states, over all its element's atoms, and its marks are the means around their 10% and 90% points. Its count includes its share of the bonds, so a formally empty shell has one too.", "What a shell has below the lowest energy that is counted, as in the 2s bands of N, O and F, is left out, so its count can be short.", "Energies are from the valence-band top, and states are counted down to −12 eV. A shell may have gaps between its marks, so its centre is a mean and needn't be a level. Weight in a distant band can pull a mark far out, and the centre too.", "The shares of the highest filled and the lowest empty state are means over any states that are degenerate with them. Those within 0.3 eV can differ, since a flatter band nearby can outweigh that state.", "The rest of the states lies in shells that aren't named, such as most elements' outer s, or in no orbital, as between the atoms. Most metals' empty p shells aren't projected on, so their neighbours' counts and shares take in part of that weight.", "The remaining notes are on the crystal's structure and ground state.", "Where the moments lie on non-metals, the gap in r²SCAN can be far narrower than a hybrid functional's.", "r²SCAN can choose the wrong magnetic order, or give one to a crystal that really has none."], "caution": "The crystal's structure or ground state is in some doubt; see the notes after the results.", "structure": {"cell": {"a": 7.155, "b": 13.709, "c": 6.513}, "sites": [["Na", "4c", 0, 0.1766, 0.25], ["Na", "8g", 0.2488, 0.906, 0.25], ["Ti", "4c", 0, 0.654, 0.25], ["F", "8f", 0, 0.0708, 0.528], ["F", "8f", 0, 0.3453, 0.0396], ["F", "8g", 0.1847, 0.5599, 0.25], ["F", "8g", 0.1904, 0.748, 0.25]], "relaxed_in": "r²SCAN", "starting_structure": "a calculated one from the Alexandria database"}, "values": {"filled_shells": {"Ti 3d": {"electrons_per_atom": 1.7, "centre_eV": -2.87, "lower_mark_eV": -3.3, "upper_mark_eV": -2.4}, "F 2p": {"electrons_per_atom": 5.6, "centre_eV": -1.49, "lower_mark_eV": -3.0, "upper_mark_eV": -0.5}}, "shares_within_0.3_eV_of_the_valence_band_top_percent": {"F 2p": 99, "the rest": 1}, "shares_within_0.3_eV_of_the_conduction_band_bottom_percent": {"F 2p": 97, "the rest": 3}, "shares_of_the_highest_filled_state_percent": {"F 2p": 99}, "shares_of_the_lowest_empty_state_percent": {"F 2p": 96, "the rest": 4}}, "ground_state": {"method": "r²SCAN", "program": "our DFT code", "energy_above_hull_meV_per_atom": 26, "magnetic_order": "antiferromagnetic", "kind_of_order_is_decided_in_this_method": false}, "notes_on_the_results": {"notes": ["The remaining notes are on the crystal's structure and ground state.", "Learned potentials relaxed some other structures of this formula and put them higher, and DFT didn't calculate them, so one may still be lower.", "The magnetic order is undecided, since the lowest states are too close to rank with confidence.", "The gap depends on the order: in r²SCAN and on the same k-points, another state, with a net moment of 1.0 μB per formula unit, has a gap that is 0.28 eV narrower."]}, "run_times": {"this_property": ["Our DFT code, r²SCAN single point with density of states (24 atoms, 4×4×4 k-mesh, 9×9×9 k-mesh for the density of states, spin-polarised): 3.0 min on 16 vCPUs (Intel Xeon)."]}}